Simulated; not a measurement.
{"formula": "C20H22CuN4O8", "space_group": "P-1", "property": "electric field gradients and quadrupole couplings", "method": {"name": "r²SCAN+rVV10", "program": "dft", "known_error": "In our tests on 74 crystals, none a known magnet or with a U, 83 quadrupole couplings lay typically 10% from the measured ones, but small ones can be far off, and in four salts with nearly degenerate d orbitals Fe's Mössbauer splittings were mostly 1.6 to 3 times too large."}, "notes": ["The gradients are for atoms at rest. Vzz is the tensor's principal value of largest size. A coupling is the size of eQVzz/h, for the isotope's tabulated quadrupole moment Q (Stone, IAEA, INDC(NDS)-0833, 2021). A site's number counts its element's sites in the structure's order.", "The gradients are those of the magnetic state, whose order, uneven filling of the orbitals or slight distortion can give a site a gradient or an asymmetry that the structure's symmetry forbids. Where it makes a site's atoms differ, the largest is given. An NQR line leaves out the hyperfine field of that order, which would split it.", "Our tests had no ²H, and no ¹⁴N in a molecule. Where water or a CH₃, NH₃ or NH₄ group turns, a measured coupling is an average, and can be far smaller.", "The remaining notes are on the crystal's structure and ground state.", "r²SCAN binds monovalent Cu in oxides too weakly against divalent Cu and the metal, by about 0.1 eV for each Cu atom in our test against measurement. So it makes Cu₂O unstable against CuO and Cu, though the real one is stable.", "Without a U, the gap in r²SCAN+rVV10 of a compound with moments on an open d shell can be several times too narrow.", "r²SCAN+rVV10 can choose the wrong magnetic order, or give one to a crystal that really has none."], "caution": "The crystal's structure or ground state is in some doubt; see the notes after the results.", "structure": {"cell": {"a": 6.289, "b": 6.577, "c": 12.033, "alpha": 96.29, "beta": 96.24, "gamma": 103.34}, "sites": [["N", "2i", 0.2353, 0.1173, 0.1261], ["N", "2i", 0.4288, 0.7487, 0.7879], ["H", "2i", -0.0126, 0.6483, 0.4085], ["H", "2i", 0.049, 0.6267, 0.9176], ["H", "2i", 0.0813, 0.0515, 0.2719], ["H", "2i", 0.1313, 0.7306, 0.6115], ["H", "2i", 0.1881, 0.6944, 0.0445], ["H", "2i", 0.1539, 0.2801, 0.8412], ["H", "2i", 0.2103, 0.2001, 0.4697], ["H", "2i", 0.2659, 0.6718, 0.7771], ["H", "2i", 0.3786, 0.2204, 0.8468], ["H", "2i", 0.3562, 0.2723, 0.6723], ["H", "2i", 0.4992, 0.2255, 0.0327], ["Cu", "1a", 0, 0, 0], ["C", "2i", 0.1631, 0.6818, 0.4361], ["C", "2i", 0.2113, 0.6195, 0.2329], ["C", "2i", 0.2319, 0.1169, 0.2396], ["C", "2i", 0.2446, 0.7269, 0.5498], ["C", "2i", 0.3046, 0.6772, 0.3548], ["C", "2i", 0.3864, 0.2317, 0.4962], ["C", "2i", 0.4422, 0.2007, 0.2955], ["C", "2i", 0.4418, 0.2004, 0.1121], ["C", "2i", 0.4713, 0.7657, 0.5857], ["C", "2i", 0.4683, 0.2737, 0.6098], ["O", "2i", 0.0052, 0.5351, 0.2084], ["O", "2i", 0.1158, 0.7447, 0.9787], ["O", "2i", 0.2244, 0.1672, 0.8571], ["O", "2i", 0.3368, 0.6567, 0.1589]], "relaxed_in": "r²SCAN+rVV10", "starting_structure": "a measured one from the Crystallography Open Database"}, "values": {"sites": {"N1": {"Vzz_1e21_V_per_m2": -4.32, "asymmetry": 0.63, "isotope": "14N", "quadrupole_coupling_size_MHz": 2.14, "highest_NQR_line_MHz": 1.94}, "N2": {"Vzz_1e21_V_per_m2": -4.37, "asymmetry": 0.35, "isotope": "14N", "quadrupole_coupling_size_MHz": 2.16, "highest_NQR_line_MHz": 1.81}, "H1": {"Vzz_1e21_V_per_m2": 2.9, "asymmetry": 0.04, "isotope": "2H", "quadrupole_coupling_size_MHz": 0.2, "highest_NQR_line_MHz": 0.152}, "H2": {"Vzz_1e21_V_per_m2": 3.07, "asymmetry": 0.13, "isotope": "2H", "quadrupole_coupling_size_MHz": 0.212, "highest_NQR_line_MHz": 0.166}, "H3": {"Vzz_1e21_V_per_m2": 2.94, "asymmetry": 0.07, "isotope": "2H", "quadrupole_coupling_size_MHz": 0.203, "highest_NQR_line_MHz": 0.156}, "H4": {"Vzz_1e21_V_per_m2": 2.86, "asymmetry": 0.09, "isotope": "2H", "quadrupole_coupling_size_MHz": 0.197, "highest_NQR_line_MHz": 0.152}, "H5": {"Vzz_1e21_V_per_m2": 2.8, "asymmetry": 0.13, "isotope": "2H", "quadrupole_coupling_size_MHz": 0.194, "highest_NQR_line_MHz": 0.152}, "H6": {"Vzz_1e21_V_per_m2": 3.74, "asymmetry": 0.13, "isotope": "2H", "quadrupole_coupling_size_MHz": 0.258, "highest_NQR_line_MHz": 0.202}, "H7": {"Vzz_1e21_V_per_m2": 2.91, "asymmetry": 0.08, "isotope": "2H", "quadrupole_coupling_size_MHz": 0.201, "highest_NQR_line_MHz": 0.155}, "H8": {"Vzz_1e21_V_per_m2": 3.13, "asymmetry": 0.15, "isotope": "2H", "quadrupole_coupling_size_MHz": 0.217, "highest_NQR_line_MHz": 0.171}, "H9": {"Vzz_1e21_V_per_m2": 3.51, "asymmetry": 0.12, "isotope": "2H", "quadrupole_coupling_size_MHz": 0.242, "highest_NQR_line_MHz": 0.189}, "H10": {"Vzz_1e21_V_per_m2": 2.85, "asymmetry": 0.05, "isotope": "2H", "quadrupole_coupling_size_MHz": 0.197, "highest_NQR_line_MHz": 0.15}, "H11": {"Vzz_1e21_V_per_m2": 2.96, "asymmetry": 0.08, "isotope": "2H", "quadrupole_coupling_size_MHz": 0.205, "highest_NQR_line_MHz": 0.158}, "Cu": {"Vzz_1e21_V_per_m2": -13.0, "asymmetry": 0.04, "Vzz_axis": "at 89° to its shortest bond (to N)", "isotope": "63Cu", "quadrupole_coupling_size_MHz": 69.2, "highest_NQR_line_MHz": 34.6}, "C1": {"Vzz_1e21_V_per_m2": 3.21, "asymmetry": 0.05}, "C2": {"Vzz_1e21_V_per_m2": 3.81, "asymmetry": 0.37}, "C3": {"Vzz_1e21_V_per_m2": -1.99, "asymmetry": 0.08}, "C4": {"Vzz_1e21_V_per_m2": 2.43, "asymmetry": 0.25}, "C5": {"Vzz_1e21_V_per_m2": 2.28, "asymmetry": 0.48}, "C6": {"Vzz_1e21_V_per_m2": 2.54, "asymmetry": 0.23}, "C7": {"Vzz_1e21_V_per_m2": -2.16, "asymmetry": 0.66}, "C8": {"Vzz_1e21_V_per_m2": -2.27, "asymmetry": 0.16}, "C9": {"Vzz_1e21_V_per_m2": 2.6, "asymmetry": 0.53}, "C10": {"Vzz_1e21_V_per_m2": 3.2, "asymmetry": 0.08}, "O1": {"Vzz_1e21_V_per_m2": -12.4, "asymmetry": 0.71, "isotope": "17O", "quadrupole_coupling_size_MHz": 7.67, "highest_NQR_line_MHz": 2.13}, "O2": {"Vzz_1e21_V_per_m2": -13.8, "asymmetry": 0.52, "isotope": "17O", "quadrupole_coupling_size_MHz": 8.53, "highest_NQR_line_MHz": 2.44}, "O3": {"Vzz_1e21_V_per_m2": -13.9, "asymmetry": 0.79, "isotope": "17O", "quadrupole_coupling_size_MHz": 8.63, "highest_NQR_line_MHz": 2.36}, "O4": {"Vzz_1e21_V_per_m2": -12.1, "asymmetry": 0.62, "isotope": "17O", "quadrupole_coupling_size_MHz": 7.46, "highest_NQR_line_MHz": 2.1}}}, "ground_state": {"method": "r²SCAN+rVV10", "program": "dft", "energy_above_hull_meV_per_atom": 159, "magnetic_order": "ferromagnetic", "kind_of_order_is_decided_in_this_method": false}, "notes_on_the_results": {"notes": ["By Löwdin's projections, Cu's d orbitals hold 9.27 electrons, and dxy + dx²−y² − (dxz + dyz)/2 − dz² is −0.65, with z along the axis of Vzz. These counts move charge from anions to cations, so they compare only between sites with like neighbours, and to about 0.03 electron. A positive imbalance makes Vzz more positive, but uneven p orbitals, which aren't counted, often outweigh it.", "The remaining notes are on the crystal's structure and ground state.", "Its volume ends 6% smaller than in the measured structure from which it began. The calculation leaves out thermal and zero-point expansion.", "The magnetic order is undecided, since the lowest states are too close to rank with confidence."]}, "run_times": {"this_property": ["r²SCAN+rVV10 single point with electric field gradients (55 atoms, 96 k-points, spin-polarised): 77 s on 16 vCPUs (AMD EPYC).", "r²SCAN+rVV10 single point (55 atoms, 96 k-points, spin-polarised): 1.9 min on 16 vCPUs (AMD EPYC).", "Together these used 51 vCPU-minutes."]}}